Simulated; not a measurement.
{"formula": "BaCu2S2", "space_group": "Fddd", "property": "Bader charges", "method": {"name": "r²SCAN, with Bader's analysis of the density", "program": "our DFT code", "known_error": "In our tests on over 100 crystals, our DFT code's and VASP's mean charges of an element differed by 0.01 e in the median, and by about 0.3 e at most, in perchlorates, where our DFT code's match a calculation with all the electrons."}, "notes": ["A Bader charge is not an oxidation state: in a salt it's usually smaller, and in an alloy it also counts how the atoms share the space.", "Our own script averages the atoms' charges, and gives any maximum of the density on a bond between two like atoms of a non-metal or metalloid to those atoms.", "The remaining notes are on the crystal's structure and ground state.", "r²SCAN puts Cu's and Ag's filled d levels too high, so such a compound's gap is typically 0.6 to 1.1 eV too narrow, and can close."], "structure": {"origin_choice": 2, "cell": {"a": 7.398, "b": 10.377, "c": 10.433}, "sites": [["Ba", "8a", 0.125, 0.125, 0.125], ["Cu", "16f", 0.125, 0.5041, 0.125], ["S", "16g", 0.125, 0.125, 0.429]], "relaxed_in": "r²SCAN", "starting_structure": "a calculated one from the Alexandria database"}, "values": {"mean_charges_e": {"Ba": 1.43, "Cu": 0.42, "S": -1.14}, "mean_basin_volumes_Å3": {"Ba": 26.1, "Cu": 13.4, "S": 23.6}}, "ground_state": {"method": "r²SCAN", "program": "our DFT code", "energy_above_hull_meV_per_atom": 57, "magnetic_order": "none"}, "notes_on_the_results": {"notes": ["The remaining notes are on the crystal's structure and ground state.", "The crystal lies 57 meV per atom above another structure of this formula, one from our own calculations in space group P2_1/c.", "Another structure of this formula, a measured one (COD 1521193) in space group Pnma, lies 47 meV per atom below the crystal."]}, "run_times": {"this_property": ["Our DFT code, r²SCAN single point with Bader charges (10 atoms, 192 k-points): 36 s on 4 vCPUs (Intel Xeon)."]}}